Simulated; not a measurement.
{"material": "amorphous As₁₃Se₅₈S₂₉", "nominal_atomic_percent": {"As": 13.0, "S": 29.0, "Se": 58.0}, "how_its_cells_were_made": "A learned potential (a NEP) cooled 6 melts of about 100 atoms (starting temperature 1200 K) at 0.7 K/ps, under 0.3 GPa, and another, PET-MAD, annealed them. VASP, in r²SCAN+rVV10 without spin, then relaxed each glass's atoms and volume at 0 K. The melts were cooled under a load, which was chosen to bring six trial glasses near their measured densities. So fast a quench leaves more disorder than a real glass has, and the composition may really crystallise or unmix.", "cell": "Number 3 of 6. One cell's values scatter about the glass's.", "atoms_in_the_cell": {"As": 12, "S": 28, "Se": 56}, "structure": {"method": "A learned potential's quench, last relaxed in r²SCAN+rVV10 by our DFT code.", "cubic_cell_side_angstrom": 14.254, "positions_angstrom": {"As": [[4.87, 1.68, 4.04], [3.58, 4.85, 2.08], [10.36, 7.23, 12.27], [8.33, 12.9, 3.53], [0.59, 3.63, 12.88], [0.65, 1.19, 10.71], [3.29, 9.35, 2.6], [6.96, 9.09, 12.98], [0.76, 7.62, 9.89], [0.44, 11.98, 2.28], [2.63, 8.27, 6.94], [3.52, 9.17, 11.94]], "S": [[1.57, 6.65, 11.81], [5.96, 3.59, 3.53], [4.0, 10.39, 4.53], [10.85, 7.62, 8.89], [0.9, 12.45, 7.77], [7.96, 4.09, 0.46], [12.11, 8.13, 4.11], [14.04, 1.48, 12.74], [9.42, 11.35, 8.79], [10.68, 8.48, 14.14], [3.99, 11.91, 8.28], [5.1, 3.26, 9.23], [0.61, 1.52, 6.56], [9.12, 2.26, 3.78], [8.31, 1.64, 5.6], [10.97, 6.99, 5.39], [9.97, 3.45, 7.86], [8.42, 10.65, 3.78], [14.23, 14.22, 2.01], [11.02, 1.51, 3.65], [5.07, 7.97, 2.89], [3.56, 3.65, 10.53], [2.47, 12.94, 9.15], [3.58, 6.93, 11.65], [8.17, 3.24, 6.89], [8.52, 5.95, 1.11], [3.71, 4.16, 6.1], [12.4, 7.42, 0.33]], "Se": [[0.03, 3.32, 9.64], [10.87, 8.96, 10.66], [10.22, 1.81, 9.3], [13.55, 6.68, 3.25], [8.06, 6.3, 3.26], [8.0, 7.11, 12.03], [6.02, 1.09, 12.1], [4.66, 10.4, 0.88], [13.11, 4.42, 11.35], [8.66, 12.73, 7.23], [11.51, 12.36, 4.22], [7.01, 14.05, 8.28], [13.13, 2.84, 6.46], [4.35, 3.22, 0.41], [13.75, 14.08, 7.64], [2.57, 7.0, 4.84], [0.71, 11.86, 4.67], [8.63, 10.81, 12.66], [6.08, 4.29, 13.5], [8.12, 8.33, 6.38], [1.85, 0.98, 1.47], [1.7, 5.82, 0.87], [5.59, 4.95, 5.32], [9.36, 2.75, 11.33], [3.46, 12.62, 12.3], [4.88, 6.68, 1.11], [12.55, 3.04, 4.19], [12.38, 11.37, 2.22], [3.58, 12.44, 0.38], [3.0, 1.72, 11.41], [8.38, 1.01, 12.49], [2.99, 12.36, 4.42], [14.13, 12.06, 13.15], [14.04, 8.86, 0.63], [5.99, 12.82, 3.02], [2.04, 6.35, 8.28], [10.22, 10.65, 5.14], [11.51, 11.95, 9.11], [0.27, 9.79, 12.77], [5.17, 13.32, 7.01], [11.82, 12.43, 12.91], [2.49, 2.21, 3.4], [8.83, 7.03, 8.24], [4.83, 7.82, 7.81], [4.28, 2.41, 7.38], [9.24, 13.19, 1.3], [2.03, 9.65, 9.99], [5.58, 13.08, 11.41], [6.33, 9.57, 7.24], [7.62, 12.48, 14.0], [0.52, 5.88, 5.06], [14.14, 4.3, 0.8], [5.7, 9.53, 10.96], [11.64, 13.53, 10.86], [9.98, 5.36, 4.31], [5.68, 0.69, 2.03]]}}, "density": {"method": "The volume that VASP's r²SCAN+rVV10 gave after the learned potential's quench.", "known_error": "It was about 4% under the measured density in 32 chalcogenide glasses and films.", "g_per_cm3": 3.57}, "thermal_conductivity": {"method": "Calculated by the harmonic theory of Allen and Feldman, in r²SCAN+rVV10 without spin, by our plane-wave PAW DFT code. That relaxed the cell's atoms again at its volume, to 0.003 eV/Å, and found its force constants by perturbation theory, at 300 eV and Γ. They were interpolated to 4×4×4 wavevectors, with the long-ranged forces of the Born charges. A mode's diffusivity sums its couplings to the others by the heat flux, and we gave that sum's delta function a Gaussian's standard deviation of 0.42 meV, which is four spacings of the lower half of the modes. The modes have Bose–Einstein statistics, and the structure is frozen at every temperature. Anharmonicity, the long free paths of sound waves, any electrons' heat and a film's interfaces are left out.", "known_error": "It usually reads low, and it failed its check on changes. For about 35 chalcogenide glasses and films at room temperature, it gave a median of about 0.75 of the measured value, and 0.6 to 1.15 for eight in ten. Most bulk selenides read about 0.7, as did Ge₂Sb₂Te₅, the best-measured film, while one laboratory's films and two Te-rich glasses mostly read high. It followed the changes among bulk Ge–Ga–Se glasses, but among like tellurides it did worse than assuming none. Other temperatures are unchecked, and many such glasses soften or crystallise below 600 K.", "at_300_k_w_per_m_k": 0.136, "along_x_y_and_z_at_300_k_w_per_m_k": [0.148, 0.123, 0.136], "by_temperature_w_per_m_k": {"100 K": 0.126, "150 K": 0.132, "200 K": 0.134, "250 K": 0.135, "300 K": 0.136, "400 K": 0.137, "500 K": 0.137, "600 K": 0.137}}, "dielectric_response": {"method": "Perturbation theory in r²SCAN+rVV10 by our DFT code, on one shifted k-point, with the ions' part from the harmonic modes at Γ. One soft mode can dominate that part in a cell.", "known_error": "These weren't checked against measurements, and defect levels in a quenched cell's gap can inflate them. In 99 chalcogenide cells the electronic constant was a median 6% above that of a method in VASP, and the static one 9%.", "electronic_dielectric_constant": 6.27, "static_dielectric_constant": 7.61, "mean_born_charges_e": {"As": 1.6, "S": -0.33, "Se": -0.18}}, "run_times": ["r²SCAN+rVV10 relaxation, perturbation theory with a field and Allen–Feldman sums in our DFT code (96 atoms): 1,080 s on 16 vCPUs (AMD EPYC)."]}